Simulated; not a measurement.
{"formula": "TiP2S6", "space_group": "Fdd2", "property": "lattice thermal conductivity", "of": {"temperature_K": 600}, "method": {"name": "the phonons' Boltzmann equation with three-phonon, four-phonon and isotope scattering, and wave-like tunnelling between branches, on forces from r²SCAN", "program": "The DFT code, phono3py 4.13 and FourPhonon 1.3, with our own scripts for the force constants", "known_error": "In our test of r²SCAN near 300 K on 44 crystals that are bonded in three dimensions, it lay typically 13% above single crystals' measured values and 50% above polycrystals', and one in ten was off by a factor of 2."}, "notes": ["The conductivity is a mean over directions, for the perfect lattice as it is at 0 K, whether or not that survives to this temperature.", "The force constants were fitted to the forces in 78 randomly displaced supercells, with Born charges found by perturbation theory with r²SCAN.", "The strongest bonds set the cubic forces' share, which says little of a loosely held atom.", "The carriers' medians are weighted by the heat that each mode carries, and that of the free path needn't be the product of the other two. These medians follow whichever modes still carry the heat, so more scattering can raise them.", "The carriers' speed along a direction is only its part that way, and the figures that name no direction are of the mean.", "Branches are counted from the lowest at each wavevector.", "The phonons' mesh has 420 wavevectors, and a listed mode's share of the heat is that of all its equivalent wavevectors together. The modes nearest Γ also stand for the longer waves that the mesh misses, so their shares, and those of the lowest frequencies, depend on the mesh. The four-phonon rates are sampled at random, so the lifetime and share of a mode that is scattered mostly that way can be far off.", "Tunnelling between branches is in the conductivity, and is left out of the shares of the heat and of the medians.", "The grains' walls are taken to scatter every phonon. The values by axis within one grain have the bulk crystal's tunnelling.", "An element's sites are numbered in the order in which the structure lists them.", "Wavevectors q are in the reciprocal axes of the conventional cell.", "The remaining notes are on the crystal's structure and ground state.", "The gap in r²SCAN is typically 20 to 30% too narrow, by our tests."], "caution": "Some of these results are doubtful; see the notes after them.", "structure": {"cell": {"a": 7.944, "b": 11.28, "c": 21.172}, "sites": [["Ti", "8a", 0, 0, 0], ["P", "16b", 0.1086, 0.0626, 0.1634], ["S", "16b", 0.0188, 0.2292, 0.1738], ["S", "16b", 0.0308, 0.2723, 0.3293], ["S", "16b", 0.016, 0.2157, 0.9864]], "relaxed_in": "r²SCAN", "starting_structure": "a measured one from the Crystallography Open Database"}, "values": {"conductivity_W_per_m_K": 1.3, "conductivity_by_axis_W_per_m_K": {"a": 0.71, "b": 1.5, "c": 1.7}, "isotopically_pure_conductivity_W_per_m_K": 1.3, "conductivity_in_100_nm_grains_W_per_m_K": 1.1, "conductivity_by_axis_within_one_100_nm_grain_W_per_m_K": {"a": 0.61, "b": 1.3, "c": 1.4}, "frequency_below_which_heat_is_carried_in_100_nm_grains_cm-1": {"50%": 36, "90%": 114}, "percent_of_heat_by_the_lowest_three_branches_in_100_nm_grains": 68, "lattice_thermal_diffusivity_mm2_per_s": 0.87, "isochoric_heat_capacity_MJ_per_m3_K": 1.5, "heat_carriers": {"median_free_path_nm": 14, "median_speed_km_per_s": 2.1, "median_lifetime_ps": 6.9, "percent_of_heat_capacity_that_carries_half_the_heat": 1.2}, "heat_carriers_along_the_best_direction": {"median_speed_km_per_s": 2.3, "median_lifetime_ps": 7.3, "percent_of_heat_capacity_that_carries_half_the_heat": 0.57}, "heat_carriers_along_the_worst_direction": {"median_speed_km_per_s": 1.3, "median_lifetime_ps": 7.7, "percent_of_heat_capacity_that_carries_half_the_heat": 0.42}, "frequency_below_which_heat_is_carried_cm-1": {"50%": 34, "90%": 108}, "percent_of_heat_by_frequency_cm-1": {"0 to 20": 19, "20 to 40": 42, "40 to 60": 17, "60 to 80": 7, "80 to 100": 2, "100 to 120": 5, "120 to 140": 2, "over 140": 4}, "percent_of_heat_by_branch": {"1": 24, "2": 21, "3": 28, "4": 6, "5": 5, "6": 2, "7 to 54": 14}, "modes_that_carry_the_most_heat": [{"branch": 3, "at": "q = (1/7, 0, 1/3)", "equivalent_wavevectors": 4, "frequency_cm-1": 29, "speed_km_per_s": 4.7, "lifetime_ps": 17, "percent_of_heat": 4.5}, {"branch": 3, "at": "q = (0, 0, 1/3)", "equivalent_wavevectors": 2, "frequency_cm-1": 27, "speed_km_per_s": 5.1, "lifetime_ps": 23, "percent_of_heat": 3.8}, {"branch": 3, "at": "q = (1/7, 1/5, 1/3)", "equivalent_wavevectors": 8, "frequency_cm-1": 36, "speed_km_per_s": 3.6, "lifetime_ps": 9.9, "percent_of_heat": 2.7}, {"branch": 3, "at": "q = (0, 1/5, 0)", "equivalent_wavevectors": 2, "frequency_cm-1": 19, "speed_km_per_s": 2.8, "lifetime_ps": 41, "percent_of_heat": 2.4}, {"branch": 3, "at": "q = (0, 1/5, 1/3)", "equivalent_wavevectors": 4, "frequency_cm-1": 34, "speed_km_per_s": 3.6, "lifetime_ps": 11, "percent_of_heat": 1.8}, {"branch": 2, "at": "q = (1/7, 1/5, 0)", "equivalent_wavevectors": 4, "frequency_cm-1": 17, "speed_km_per_s": 2.3, "lifetime_ps": 24, "percent_of_heat": 1.6}, {"branch": 2, "at": "q = (0, 1/5, 0)", "equivalent_wavevectors": 2, "frequency_cm-1": 14, "speed_km_per_s": 2.5, "lifetime_ps": 30, "percent_of_heat": 1.4}, {"branch": 3, "at": "q = (2/7, 1/5, 1/3)", "equivalent_wavevectors": 8, "frequency_cm-1": 41, "speed_km_per_s": 3.4, "lifetime_ps": 6.6, "percent_of_heat": 1.4}], "heat_capacity_weighted_anharmonic_linewidth_percent_of_frequency": 3.3, "that_linewidth_without_four_phonon_scattering_percent": 2.0, "cubic_forces_at_classical_thermal_displacements_percent_of_harmonic": 24, "four_phonon_percent_of_heat_carrying_phonons_scattering": 29, "tunnelling_percent_of_conductivity": 20}, "ground_state": {"method": "r²SCAN", "program": "dft", "energy_above_hull_meV_per_atom": 0, "magnetic_order": "none"}, "notes_on_the_results": {"notes": ["The conductivity would be 36% higher without four-phonon scattering, and 3% higher in the relaxation-time approximation.", "Our own correction for the longest sound waves, which phono3py's mesh samples poorly, gives 9% of the conductivity.", "Tunnelling isn't calculated again for the mean values without four-phonon scattering, with one isotope of each element and in grains, but is held at 0.26 W/(m K).", "By the fitted force constants, the lowest optical mode at Γ is 41 cm⁻¹, with 73% of its kinetic energy on S (38% on S3 and 24% on S1) and 19% on P; and the lowest mode of the waves that double the cell, at the zone-boundary point q = (0, 0, 1), is 15 cm⁻¹, with 68% of its kinetic energy on S (28% on S3 and 22% on S1), 18% on P and 13% on Ti. Under 40 cm⁻¹ the fit can be off by tens of cm⁻¹, and can hide a weak instability.", "In its harmonic spectrum, by frozen waves, a mode at Γ or on the zone's boundary is too soft, beside the calculation's noise, to be sure of its frequency or that it's real.", "The remaining notes are on the crystal's structure and ground state.", "Its volume ends 9% larger and its cell's a ends 7% longer than in the measured structure from which it began, which is beyond the usual error."]}, "run_times": {"this_property": ["Drawing of randomly displaced supercells: 2 s on 4 vCPUs (AMD EPYC).", "r²SCAN single point, 82 runs: from 7 s (54 atoms, 4 k-points) to 34 s (72 atoms, 6 k-points) on 16 vCPUs, summing to 23 min.", "r²SCAN DFPT permittivity and Born charges with their ground state (18 atoms, 32 k-points, further k-points of its own for the field's response): 19 s on 16 vCPUs (AMD EPYC).", "phono3py and FourPhonon, phonon Boltzmann transport with three-phonon scattering and randomly sampled four-phonon processes, after a fit of force constants to given forces (18 atoms, 420 three-phonon q-points): 4.3 min on 16 vCPUs (AMD EPYC).", "Together these used 7.4 vCPU-hours."]}}